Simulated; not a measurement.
{"formula": "YAgZrS4", "space_group": "Imma", "property": "surface energy and band edges", "of": {"face": "(0 1 1)", "termination": "half a plane of Y, with Ag at 0.78 Å beneath it as cut"}, "method": {"name": "r²SCAN on a slab, with HSE06 for the band edges that are marked so", "program": "dft", "known_error": "In our tests on ten faces, ionisation energies were on average 0.4 eV off in HSE06 and 0.8 in r²SCAN, and up to 1.1 and 1.7 too low (MgO), and seven faces' affinities 0.3 and 0.4 eV off on average, and up to 0.9 and 1.2; the surface energy is untested."}, "notes": ["The cut leaves half of one plane on each side, and a face that ends in a whole plane can have very different values.", "The cut breaks 5.8 Y–S (2.71 to 2.75 Å) and 3.9 Ag–S (2.56 Å) bonds per nm², for the two new faces together.", "The slab is bare and stoichiometric. A learned potential (PET-OMat) chose its cut and starting positions, from which r²SCAN relaxed it, with its middle held. A reconstruction may have been missed.", "The remaining notes are on the crystal's structure and ground state.", "r²SCAN puts Cu's and Ag's filled d levels too high, so such a compound's gap is typically 0.6 to 1.1 eV too narrow, and can close."], "caution": "Some of these results are doubtful; see the notes after them.", "values": {"surface_energy_J_per_m2": 0.67, "ionisation_energy_eV": 4.23, "electron_affinity_eV": 3.34, "ionisation_energy_hse06_eV": 4.58, "electron_affinity_hse06_eV": 3.12, "gap_at_face_eV": 0.89, "tensile_surface_stress_averaged_over_directions_N_per_m": -0.4, "outer_atoms_move_out_from_slab_middle_A": {"Y": -0.34}}, "structure": {"cell": {"a": 7.612, "b": 7.895, "c": 11.025}, "sites": [["Ag", "4e", 0, 0.25, 0.6283], ["Y", "4a", 0, 0, 0], ["Zr", "4c", 0.25, 0.25, 0.25], ["S", "8h", 0, 0.0256, 0.2485], ["S", "8i", 0.243, 0.25, 0.0181]], "relaxed_in": "r²SCAN", "starting_structure": "a calculated one from the Alexandria database", "slab": {"atoms": 84, "thickness_A": 19.3, "surface_cell": {"a": 7.78, "b": 13.28, "gamma": 88.6}}}, "ground_state": {"method": "r²SCAN", "program": "dft", "energy_above_hull_meV_per_atom": 0, "magnetic_order": "none"}, "notes_on_the_results": {"notes": ["Relaxing moves Ag atoms by up to 1.9 Å, so the values are of a face that has rearranged, and may no longer end as it was cut."]}, "run_times": {"this_property": ["The learned potential PET-OMat, first guess at the structure, which DFT may not use (14 atoms): 9 s on 4 vCPUs (AMD EPYC).", "The learned potential PET-OMat, screening and relaxations of candidate slabs, 3 runs (at most 128 atoms): from 1.7 min (1 face) to 13 min (12 faces) on 16 vCPUs (AMD EPYC), summing to 16 min.", "r²SCAN single point, 18 runs: from 18 s (28 atoms, 56 k-points) to 3.2 min (84 atoms, 28 k-points, cell with vacuum) on 16 vCPUs (AMD EPYC), summing to 16 min.", "r²SCAN single point, 4 runs: from 26 s (14 atoms, 112 k-points) to 55 s (28 atoms, 16 k-points, cell with vacuum) on 4 vCPUs (AMD EPYC), summing to 2.4 min.", "r²SCAN relaxation in a fixed cell, 6 runs (cell with vacuum): from 27 s (28 atoms, 9 k-points, 6 steps) to 2.3 min (84 atoms, 6 k-points, 10 steps) on 16 vCPUs (AMD EPYC), summing to 8.1 min.", "r²SCAN single point with band energies, 3 runs (cell with vacuum): from 48 s (42 atoms, 16 k-points, bands at 16 k-points) to 3.0 min (84 atoms, 8 k-points, bands at 17 k-points) on 16 vCPUs (AMD EPYC), summing to 5.8 min.", "r²SCAN single point with band energies, 2 runs (14 atoms, bands at 1 k-point): 14 s (48 k-points) and 17 s (4×4×4 k-mesh) on 4 vCPUs (AMD EPYC).", "HSE06 single point, 4 runs: from 23 s (14 atoms, 48 k-points) to 6.4 min (56 atoms, 6 k-points, cell with vacuum) on 16 vCPUs (AMD EPYC), summing to 13 min.", "Together these used 16 vCPU-hours.", "These runs were for 5 cuts of its faces together."]}}